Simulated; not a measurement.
{"formula": "Ti3BiTe", "space_group": "P2_1/m", "property": "Bader charges", "method": {"name": "r²SCAN, with Bader's analysis of the density", "program": "our DFT code", "known_error": "In our tests on over 100 crystals, our DFT code's and VASP's mean charges of an element differed by 0.01 e in the median, and by about 0.3 e at most, in perchlorates, where our DFT code's match a calculation with all the electrons."}, "notes": ["Sites are numbered by element in the order of the structure's list, and are given only where an element's atoms differ by 0.05 e or more.", "A Bader charge is not an oxidation state: in a salt it's usually smaller, and in an alloy it also counts how the atoms share the space.", "Our own script averages the atoms' charges, and gives any maximum of the density on a bond between two like atoms of a non-metal or metalloid to those atoms.", "Electrons between the atoms, as in an electride, count as an atom's unless the density has a maximum there.", "The values leave out spin–orbit coupling.", "The remaining notes are on the crystal's structure and ground state.", "r²SCAN can give a metal moments that are too large, or that the real one lacks, and can choose the wrong order."], "structure": {"cell": {"a": 7.188, "b": 3.746, "c": 8.124, "beta": 96.56}, "sites": [["Ti", "2e", 0.0169, 0.25, 0.3122], ["Ti", "2e", 0.1313, 0.25, 0.9335], ["Ti", "2e", 0.5763, 0.25, 0.1423], ["Bi", "2e", 0.7257, 0.25, 0.8159], ["Te", "2e", 0.2581, 0.25, 0.6149]], "relaxed_in": "r²SCAN", "starting_structure": "a calculated one from the Alexandria database"}, "values": {"mean_charges_e": {"Ti": 0.84, "Bi": -1.29, "Te": -1.25}, "charges_of_unlike_sites_e": {"Ti1": 0.92, "Ti2": 0.76, "Ti3": 0.85}, "mean_basin_volumes_Å3": {"Ti": 13.9, "Bi": 32.1, "Te": 34.9}}, "ground_state": {"method": "r²SCAN", "program": "our DFT code", "energy_above_hull_meV_per_atom": 35, "magnetic_order": "antiferromagnetic"}, "run_times": {"this_property": ["Our DFT code, r²SCAN single point with Bader charges (20 atoms, 210 k-points, spin-polarised): 3.4 min on 16 vCPUs (AMD EPYC)."]}}